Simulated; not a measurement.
{"formula": "LaPd2Ge", "space_group": "Pnma", "property": "orbital make-up of the electronic states", "method": {"name": "r²SCAN, with Löwdin's projections of the states", "program": "our DFT code", "known_error": "In our tests on 61 crystals, our DFT code and VASP agreed within 0.05 eV on a centre and 1 point on a share nine times in ten, but another choice of orbitals often changes a share by 10 to 60% of itself, and typically moves a centre by 0.1 eV, or by 0.3 for an early metal's d and 0.7 for a metal's p."}, "notes": ["Our DFT code projects the states on free atoms' orbitals, made orthogonal by Löwdin's method, and our own script averages over energy, so counts and shares are approximate.", "A shell's centre is the mean energy of the middle 80% of its filled states, over all its element's atoms, and its marks are the means around their 10% and 90% points. Its count includes its share of the bonds, so a formally empty shell has one too.", "Energies are from the Fermi level, and states are counted down to −12 eV, or −17 for La 5d, Ge 4s and Ge 4p. A shell may have gaps between its marks, so its centre is a mean and needn't be a level. Weight in a distant band can pull a mark far out, and the centre too.", "Densities of states are of both spins, and are converged to about 5%, except beside narrow peaks and in dips. Those at the Fermi level are averaged over about 0.1 eV, so beside a steep edge they take in its tail.", "The rest of the states lies in shells that aren't named, such as most elements' outer s, or in no orbital, as between the atoms. Most metals' empty p shells aren't projected on, so their neighbours' counts and shares take in part of that weight.", "The d shell of La is wide enough to take in part of the neighbours' states, so its weight in the filled states and at the Fermi level can be too high.", "The f shell of La is empty in the free atom, so its count is mixed in from other states, and its weight in the filled states and at the Fermi level depends much on the projection."], "values": {"filled_shells": {"La 5d": {"electrons_per_atom": 2.0, "centre_eV": -2.81, "lower_mark_eV": -6.5, "upper_mark_eV": -0.5}, "La 4f": {"electrons_per_atom": 0.2, "centre_eV": -2.39, "lower_mark_eV": -4.5, "upper_mark_eV": -0.5}, "Pd 4d": {"electrons_per_atom": 9.2, "centre_eV": -3.43, "lower_mark_eV": -4.8, "upper_mark_eV": -2.1}, "Ge 4s": {"electrons_per_atom": 1.4, "centre_eV": -9.13, "lower_mark_eV": -9.9, "upper_mark_eV": -4.1}, "Ge 4p": {"electrons_per_atom": 2.9, "centre_eV": -3.16, "lower_mark_eV": -5.3, "upper_mark_eV": -0.7}}, "states_at_the_fermi_level_per_eV_per_atom": 0.4, "mean_states_per_eV_per_atom_in_ranges_from_the_fermi_level": {"−1.5 to 0 eV": 0.46, "−0.3 to 0 eV": 0.35, "0 to 0.3 eV": 0.44, "0 to 1.5 eV": 0.51}, "shares_at_the_fermi_level_percent": {"La 5d": 32, "Ge 4p": 28, "Pd 4d": 24, "La 4f": 4, "Ge 4s": 1, "the rest": 12}, "states_at_the_fermi_level_per_eV_per_atom_of_its_element": {"La 5d": 0.51, "La 4f": 0.057, "Pd 4d": 0.19, "Ge 4s": 0.02, "Ge 4p": 0.45}}, "structure": {"cell": {"a": 7.789, "b": 6.966, "c": 5.863}, "sites": [["La", "4c", 0.0345, 0.25, 0.1557], ["Pd", "8d", 0.1742, 0.0517, 0.5883], ["Ge", "4c", 0.3747, 0.25, 0.8434]], "relaxed_in": "r²SCAN", "starting_structure": "a calculated one from the Open Quantum Materials Database"}, "ground_state": {"method": "r²SCAN", "program": "our DFT code", "energy_above_hull_meV_per_atom": 3, "magnetic_order": "none"}, "notes_on_the_results": {"notes": ["Within 1.5 eV of the Fermi level the density of states, per eV and atom and averaged over about 0.1 eV, is highest (0.92) at the upper end of that range. Within 1.5 eV of the Fermi level it is lowest (0.29) at −0.40 eV."]}, "run_times": {"this_property": ["Our DFT code, r²SCAN single point with density of states (16 atoms, 150 k-points, 990-point k-mesh for the density of states): 38 s on 16 vCPUs (AMD EPYC)."]}}